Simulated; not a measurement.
{"material": "amorphous Si₃₅In₁₂Te₅₃", "nominal_atomic_percent": {"In": 12.0, "Si": 35.0, "Te": 53.0}, "how_its_cells_were_made": "A learned potential (a NEP) cooled 6 melts of about 100 atoms (starting temperature 1200 K) at 0.7 K/ps, under 0.3 GPa, and another, PET-MAD, annealed them. VASP, in r²SCAN+rVV10 without spin, then relaxed each glass's atoms and volume at 0 K. The melts were cooled under a load, which was chosen to bring six trial glasses near their measured densities. So fast a quench leaves more disorder than a real glass has, and the composition may really crystallise or unmix.", "cells": 6, "density": {"method": "The volume that VASP's r²SCAN+rVV10 gave after the learned potential's quench.", "known_error": "It was about 4% under the measured density in 32 chalcogenide glasses and films.", "g_per_cm3": 4.56}, "thermal_conductivity": {"method": "Calculated by the harmonic theory of Allen and Feldman, in r²SCAN+rVV10 without spin, by our plane-wave PAW DFT code. That relaxed each cell's atoms again at its volume, to 0.003 eV/Å, and found its force constants by perturbation theory, at 300 eV and Γ. They were interpolated to 4×4×4 wavevectors, with the long-ranged forces of the Born charges. Those forces are left out in cells 4 and 6, where the filled and empty levels at that k-point, which may be a defect's, lie within 0.5 eV, and the levels there are smeared by 0.05 eV. A mode's diffusivity sums its couplings to the others by the heat flux, and we gave that sum's delta function a Gaussian's standard deviation of 0.35 to 0.38 meV, which is four spacings of the lower half of the modes. The modes have Bose–Einstein statistics, and the structure is frozen at every temperature. Anharmonicity, the long free paths of sound waves, any electrons' heat and a film's interfaces are left out.", "known_error": "It usually reads low, and it failed its check on changes. For about 35 chalcogenide glasses and films at room temperature, it gave a median of about 0.75 of the measured value, and 0.6 to 1.15 for eight in ten. Most bulk selenides read about 0.7, as did Ge₂Sb₂Te₅, the best-measured film, while one laboratory's films and two Te-rich glasses mostly read high. It followed the changes among bulk Ge–Ga–Se glasses, but among like tellurides it did worse than assuming none. Other temperatures are unchecked, and many such glasses soften or crystallise below 600 K.", "numerical_tests": "In tests on about ten chalcogenide cells, another k-point moved the value at 300 K by up to 4%, and the recommended 500 eV by about 1% at most. Leaving out the Born charges' forces lowered it by 2 to 6%. VASP's force constants, with our own sum, gave 7% more in one cell. Twice the atoms moved GeSe₂'s by −1 ± 3%.", "at_300_k_w_per_m_k": 0.124, "its_standard_error_over_the_cells": 0.003, "by_cell_at_300_k_w_per_m_k": {"1": 0.121, "2": 0.117, "3": 0.118, "4": 0.132, "5": 0.124, "6": 0.133}, "thermal_diffusivity_at_300_k_mm2_per_s": 0.108, "by_temperature_w_per_m_k": {"100 K": 0.113, "150 K": 0.119, "200 K": 0.122, "250 K": 0.123, "300 K": 0.124, "400 K": 0.125, "500 K": 0.126, "600 K": 0.126}}, "minimum_thermal_conductivity": {"method": "Cahill and Pohl's formula, for comparison, with the speeds of sound from Voigt's averages of VASP's r²SCAN+rVV10 elastic constants. For those a learned potential proposed how the ions follow a strain.", "known_error": "It reads high. For about 35 chalcogenides, the value at 300 K was a median 1.3 times the measured one, and 1.1 to 2.1 for eight in ten. Such cells' Young's moduli average about 14% under the measured ones, so the speeds are probably a little low.", "longitudinal_and_transverse_speeds_km_per_s": [2.59, 1.43], "at_300_k_w_per_m_k": 0.29, "at_high_temperature_w_per_m_k": 0.29}, "thermodynamics": {"method": "Our harmonic sums over the same r²SCAN+rVV10 modes of our DFT code, at constant volume.", "known_error": "They weren't checked against measurements. They leave out anharmonicity, expansion, the glass transition and the configurational entropy.", "heat_capacity_j_per_g_k": {"100 K": 0.178, "150 K": 0.211, "200 K": 0.231, "250 K": 0.244, "300 K": 0.251, "400 K": 0.26, "500 K": 0.265, "600 K": 0.267}, "vibrational_entropy_at_300_k_j_per_k_and_mole_of_atoms": 40.1, "zero_point_energy_mev_per_atom": 31.8}, "vibrations": {"method": "Our sums over the same harmonic r²SCAN+rVV10 modes and Allen–Feldman diffusivities of our DFT code, with the cells pooled. A participation ratio is 1 where all atoms share a mode's energy equally.", "known_error": "They weren't checked against measurements. In four cells of various glasses, VASP's wavenumbers agreed within about 5 cm⁻¹ (root mean square). So small a cell describes the lowest band poorly, and overstates a localised mode's participation ratio.", "columns": ["per cent of the modes", "their mean diffusivity in mm²/s", "per cent of the conductivity at 300 K", "their mean participation ratio at Γ", "per cent of the infrared intensity at Γ, by the Born charges of cells 1, 2, 3 and 5"], "by_wavenumber_per_cm": {"0 to 50": [18.2, 0.268, 48.9, 0.3, 2.5], "50 to 100": [27.6, 0.136, 37.3, 0.34, 8.6], "100 to 150": [14.9, 0.05, 7.3, 0.21, 10.0], "150 to 200": [7.3, 0.024, 1.6, 0.1, 11.8], "200 to 250": [3.6, 0.012, 0.4, 0.12, 6.2], "250 to 300": [3.9, 0.01, 0.3, 0.09, 7.5], "300 to 350": [8.3, 0.033, 2.2, 0.1, 34.4], "350 to 400": [7.1, 0.025, 1.4, 0.09, 12.2], "400 to 450": [4.0, 0.008, 0.2, 0.07, 4.2], "450 to 500": [4.3, 0.008, 0.2, 0.07, 2.4], "500 to 550": [0.7, 0.001, 0.0, 0.04, 0.2]}}, "dielectric_response": {"method": "Perturbation theory in r²SCAN+rVV10 by our DFT code, on one shifted k-point, with the ions' part from the harmonic modes at Γ. One soft mode can dominate that part in a cell, so these are medians over cells 1, 2, 3 and 5.", "known_error": "These weren't checked against measurements, and defect levels in a quenched cell's gap can inflate them. In 99 chalcogenide cells the electronic constant was a median 6% above that of a method in VASP, and the static one 9%. In cells 1 and 2, the program warned that the k-points may be too few for this response.", "electronic_dielectric_constant": 9.73, "static_dielectric_constant": 14.0, "mean_born_charges_e": {"In": 2.48, "Si": 1.15, "Te": -1.31}}, "run_times": ["r²SCAN+rVV10 relaxation, perturbation theory with a field and Allen–Feldman sums in our DFT code, 4 runs (100 atoms): 906 to 1,074 s each on 16 vCPUs (AMD EPYC).", "r²SCAN+rVV10 relaxation, perturbation theory and Allen–Feldman sums in our DFT code, 2 runs (100 atoms): 819 to 1,021 s each on 16 vCPUs (AMD EPYC)."]}